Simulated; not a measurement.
{"formula": "InF", "space_group": "Pnma", "property": "relaxed structure and formation energy", "method": {"name": "r²SCAN+rVV10", "program": "dft", "known_error": "On crystals of molecules or chains in our tests, it missed measured formation enthalpies by 0.07 eV per atom and volumes by 3% on average; but in 131 F-rich crystals, r²SCAN+rVV10, mostly without a U, made every volume smaller than the measured one, by 6% on average. Its competing phases and elements may have used any of our builds. Put on one zero, their energies agreed within 0.13 meV per atom in nine of ten, but about one magnetic run in fifty ended in another state."}, "notes": ["A learned potential took the relaxation's first steps, and DFT finished it. No distortion of lower symmetry was looked for, except any that an order of spins or orbitals brings, so the crystal may be unstable against one.", "The hull is built from a list of measured and predicted phases of these elements, in the same method. Most of those were relaxed by a learned potential and then loosely by DFT, which in a few left the potential's cell as it was.", "The states at the Fermi level are averaged over about 0.1 eV.", "The formation energy is relative to fcc In and F₂ molecules."], "structure": {"cell": {"a": 4.664, "b": 4.092, "c": 7.914}, "sites": [["In", "4c", 0.2193, 0.25, 0.1129], ["F", "4c", 0.5204, 0.25, 0.8947]], "relaxed_in": "r²SCAN+rVV10", "before_relaxation": {"source": "a calculated one from the Alexandria database", "space_group": "Pnma", "cell": {"a": 5.095, "b": 3.866, "c": 9.112}, "sites": [["In", "4c", 0.2275, 0.25, 0.1011], ["F", "4c", 0.489, 0.25, 0.8891]]}}, "values": {"formation_energy_eV_per_atom": -1.825, "energy_above_hull_meV_per_atom": 69, "cohesive_energy_eV_per_atom": 3.59, "band_gap_eV": 0.0, "states_at_fermi_level_per_eV_per_atom": 0.07, "unenhanced_sommerfeld_coefficient_mJ_per_K2_per_mol_of_atoms": 0.17, "density_g_per_cm3": 5.88, "volume_Å3_per_atom": 18.88, "magnetic_order": "none", "dimensions_of_bonding": 1, "is_polar": false, "nearest_neighbours_Å": {"In–F": 2.23}, "neighbours": {"In": "3 F (1 at 2.23 and 2 at 2.38 Å) [InF₃, with angles of 70 and 119°]", "F": "3 In (1 at 2.23 and 2 at 2.38 Å)"}, "shortest_distances_of_other_pairs_Å": {"In–In": 3.19}, "lowest_mixture_of_other_formulas": [{"formula": "InF3", "space_group": "Pnma", "share_of_atoms": 0.667, "formation_energy_eV_per_atom": -2.841, "structure_is_by_analogy": true}, {"formula": "In", "share_of_atoms": 0.333}], "energy_above_that_mixture_meV_per_atom": 69}, "notes_on_the_results": {"notes": ["Through its 3 F, In shares edges with 2 In, and corners with 2 In (In–F–In 119°).", "The strongest bonds, judged by their lengths, form chains, and the shortest contact between those is In–In at 3.19 Å.", "Another structure of this formula, one built by analogy with a form of TlF, in space group Pbcm, lies 33 meV per atom below the crystal. That structure has a formation energy of −1.858 eV per atom and 18.7 Å³ per atom, and is listed with 8 atoms in its primitive cell. On its own mesh of k-points, that structure's gap is 0.7 eV in r²SCAN+rVV10 (a full calculation, which looks between those k-points, may find it up to 1 eV narrower, or closed).", "The InF₃ in the mixture lies 9 meV per atom below a measured form, which is in space group R-3c (COD 1535574).", "No moments survive from a start with parallel spins.", "Its electrons could fill whole bands, but these overlap the next by at least 1.02 eV."]}, "run_times": {"relaxation_and_ground_state": ["The learned potential PET-MAD, first guess at the structure, which DFT may not use (8 atoms): 16 s on 4 vCPUs (Intel Xeon).", "r²SCAN+rVV10 single point, 4 runs (8 atoms): from 6 s (120 k-points, light settings) to 17 s (576 k-points) on 4 vCPUs (Intel Xeon), summing to 39 s.", "r²SCAN+rVV10 relaxation (8 atoms, 120 k-points, 9 steps): 22 s on 4 vCPUs (Intel Xeon).", "r²SCAN+rVV10 relaxation (8 atoms, 252 k-points, 6 steps): 17 s on 16 vCPUs (Intel Xeon).", "r²SCAN+rVV10 single point with band energies (8 atoms, 320 k-points, bands at 254 k-points): 4 s on 16 vCPUs (AMD EPYC).", "Together these used 11 vCPU-minutes."]}}